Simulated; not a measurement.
{"formula": "Ta4RhIr3", "space_group": "Pmmm", "property": "Mössbauer parameters", "of": {"nucleus": "193Ir"}, "method": {"name": "r²SCAN", "program": "dft", "known_error": "These runs use's own PAW data, which differ from the ground state's."}, "notes": ["Spin–orbit coupling is left out, which can move the gradients at and beside Ta and Ir. In our tests it moved some heavy elements' by next to nothing, and Bi's in Bi₂Se₃ by over half."], "caution": "Some of these results are doubtful; see the notes after them.", "values": {"sites": {"Ir1": {"isomer_shift_mm_per_s": 0.92, "quadrupole_splitting_mm_per_s": -0.23}, "Ir2": {"isomer_shift_mm_per_s": 1.06, "quadrupole_splitting_mm_per_s": 0.07}}, "mean_isomer_shift_mm_per_s": 1.02}, "structure": {"cell": {"a": 3.836, "b": 4.058, "c": 8.111}, "sites": [["Ta", "1a", 0, 0, 0], ["Ta", "1c", 0, 0, 0.5], ["Ta", "2r", 0, 0.5, 0.2507], ["Rh", "1f", 0.5, 0.5, 0], ["Ir", "1h", 0.5, 0.5, 0.5], ["Ir", "2s", 0.5, 0, 0.2486]], "relaxed_in": "r²SCAN", "starting_structure": "a calculated one from the Alexandria database"}, "ground_state": {"method": "r²SCAN", "program": "dft", "energy_above_hull_meV_per_atom": 18, "magnetic_order": "none"}, "notes_on_the_results": {"notes": ["The parameters are for atoms at rest. Velocities are for the γ ray of 73 keV. The splitting has the sign of eQVzz, for the ground level's tabulated quadrupole moment Q of +751 mb (Stone, IAEA, INDC(NDS)-0833, 2021). A site's number counts its element's sites in the structure's order.", "At Ir1, a coarser mesh of k-points changes the quadrupole splitting by 0.07 mm/s.", "So its gradient, in 10²¹ V/m², isn't given as a value: Vzz = −1.50 along a and η = 0.06.", "At Ir2, a coarser mesh of k-points changes the quadrupole splitting by 0.07 mm/s.", "So its gradient, in 10²¹ V/m², isn't given as a value: Vzz = +0.44 along a and η = 0.29.", "By Löwdin's projections in the DFT code, Ir1's d orbitals hold 7.91 electrons, and dxy + dx²−y² − (dxz + dyz)/2 − dz² is 0.00, with z along the axis of Vzz; Ir2's d orbitals hold 7.91 electrons, and dxy + dx²−y² − (dxz + dyz)/2 − dz² is 0.00, with z along the axis of Vzz. These counts move charge from anions to cations, so they compare only between sites with like neighbours, and to about 0.03 electron. A positive imbalance makes Vzz more positive, but uneven p orbitals, which aren't counted, often outweigh it.", "The isomer shift is against Ir metal, from the density at the nucleus by a straight line that is fitted to the measured shifts of 7 sites. So few sites make the known error itself unsure, and five of them are complex ions, which we calculated in salts of our own choice."]}, "run_times": {"this_property": ["r²SCAN single point with electric field gradients (8 atoms, 2,940 k-points): 2.3 min on 4 vCPUs (Intel Xeon).", "r²SCAN single point with electric field gradients on a coarser k-mesh as a check (8 atoms, 1,408 k-points): 54 s on 4 vCPUs (Intel Xeon).", "r²SCAN single point (8 atoms, 700 k-points): 30 s on 4 vCPUs (AMD EPYC).", "Together these used 15 vCPU-minutes."]}}